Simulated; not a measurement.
{"material": "Sn(100) on VC(110) (rock salt structure)", "family": "metal films on conducting carbides and nitrides", "design": {"metal": "Sn(100)", "substrate": "VC(110)"}, "interface": "Sn(100) on VC(110) (rock salt structure)", "metal_structure": "β-tin", "model": "A clean film on a clean face, at 0 K. It is strained to a common cell with at least six of its atoms to a layer, and never to a smaller one or a multiple of that, even where the two lattices match, so it usually meets the face at many different sites. The work of adhesion is the work to part them, or twice the metal's surface energy if that is less. The contact angle follows from it by the Young–Dupré equation.", "method": "r²SCAN+rVV10 with PAW, in the DFT code. The learned potential PET-MAD searched for the face's reconstruction and the film's placing, and DFT relaxed the lowest that it found, with the ceramic's lower half held and the film's outer layers rigid. There is no dipole correction. The film was laid on two reconstructions. The first is from a search of the face's smallest cell, and the second is the lowest that fits this cell from further searches, of larger cells too. The work is counted from the more stable interface, which is the first, to the lower of the two bare slabs and of the two free films. The structures, the distances and the work before the sides relax are that interface's. The ceramic's surface energy is that of the lowest reconstruction that PET-MAD found in short searches of the face's smallest cell and of larger ones, by r²SCAN+rVV10, with its own PAW datasets and a smooth cutoff centred on 390 eV. It was relaxed on the slab's top, and the underside's share was taken off, so that the value is for a slab with it on both faces. A longer search might lower it. Each material's crystal, the ceramic's surface energy and the metal's were calculated once beforehand, and aren't among this design's timed runs. The crystals are from the DFT code, and a surface energy whose method isn't given above is from the DFT code.", "check_against_measurements": {"summary": "The work of adhesion was compared with published wetting, mostly read at second hand (Samsonov 1980, Xiao 1996, Nicholas 1998, Frage 2002, and others). Nearly all is of liquid drops, whose works were divided by 0.78, the median ratio of the liquids' measured tensions to the calculated surface energies. Only six pairs on these crystals were scored, too few for a verdict. Changes between Ag, Cu, Co and Ni on TiN were 0.89 J/m² off, against 1.68 for predicting none. The one change of substrate was 2.7 J/m² off, against a single doubtful angle for Co on ZrN, so the least change is supported only for a change of metal. On TiN and TiC, Ag, Cu, Co and Sn came out 0.5 to 1.2 J/m² too high. Pairs that reacted in the laboratory or were disputed were left out, though some are allowed here, such as Co on TiC. The angle was not scored, and the height is unchecked. Those six are all on the rock salt structure. Two that were found later, Cu on Mo₂C and Ag on Ti₂SnC, were missed by 0.1 and 0.2 J/m². The second was calculated to wet fully, so its value is just twice silver's surface energy. The other structures are unchecked, as are films of Sb, Bi and compounds.", "properties": {"work of adhesion": {"bar": "missed, with an error in a change of 1.30 J/m² where at most 0.45 was allowed, on 4 independent changes where 8 were needed", "least_change_taken_as_resolved": "1.5 J/m²"}}}, "caution": "Some of these results are doubtful; see the notes after them.", "work_of_adhesion_J_per_m2": 1.19, "work_to_part_J_per_m2": 2.09, "work_to_part_before_sides_relax_J_per_m2": 2.61, "work_to_part_by_PET_MAD_J_per_m2": null, "given_back_as_sides_relax_J_per_m2": null, "contact_angle_degrees": 0, "metal_surface_energy_J_per_m2": 0.59, "ceramic_surface_energy_mean_of_both_faces_J_per_m2": 3.3, "first_layer_above_highest_ceramic_atom_angstrom": 2.0, "first_layer_to_nearest_ceramic_atom": {"Sn–C": {"least_angstrom": 2.31, "mean_angstrom": 2.74, "film_atoms": 8, "film_atoms_near_the_least": 4, "near_means_within_angstrom": 0.35}, "Sn–V": {"least_angstrom": 2.87, "mean_angstrom": 2.91, "film_atoms": 8, "film_atoms_near_the_least": 8, "near_means_within_angstrom": 0.35}}, "in_the_top_angstrom_of_a_cell_of_the_bare_face": "1 C and 1 V, for the reconstruction under the film", "area_angstrom2": 72.7, "film_principal_strains": [-0.0025, -0.0163], "angle_as_laid_between_film_shortest_in_plane_bond_and_face_shortest_repeat_degrees": 14.9, "k_mesh": [4, 2, 1], "structure_relaxed_by_PET_MAD": {"cell_angstrom": [[5.852, 0.0, 0.0], [0.0, 12.415, 0.0], [0.0, 0.0, 29.533]], "elements": ["C", "C", "C", "C", "C", "C", "V", "V", "V", "V", "V", "V", "C", "C", "C", "C", "C", "C", "V", "V", "V", "V", "V", "V", "C", "C", "C", "C", "C", "C", "V", "V", "V", "V", "V", "V", "C", "C", "C", "C", "C", "C", "V", "V", "V", "V", "V", "V", "C", "C", "C", "C", "C", "C", "V", "V", "V", "V", "V", "V", "C", "C", "C", "C", "C", "C", "V", "V", "V", "V", "V", "V", "Sn", "Sn", "Sn", "Sn", "Sn", "Sn", "Sn", "Sn", "Sn", "Sn", "Sn", "Sn", "Sn", "Sn", "Sn", "Sn", "Sn", "Sn", "Sn", "Sn", "Sn", "Sn", "Sn", "Sn", "Sn", "Sn", "Sn", "Sn", "Sn", "Sn", "Sn", "Sn"], "positions_angstrom": [[0.002, 2.072, 5.5], [0.002, 6.21, 5.5], [0.002, 10.349, 5.5], [2.928, 2.072, 5.5], [2.928, 6.21, 5.5], [2.928, 10.349, 5.5], [0.001, 0.001, 5.727], [0.001, 4.139, 5.727], [0.001, 8.277, 5.727], [2.927, 0.001, 5.727], [2.927, 4.139, 5.727], [2.927, 8.277, 5.727], [1.464, 0.001, 6.979], [1.464, 4.14, 6.979], [1.464, 8.278, 6.979], [4.39, 0.001, 6.979], [4.39, 4.14, 6.979], [4.39, 8.278, 6.979], [1.464, 2.07, 6.954], [1.464, 6.209, 6.954], [1.464, 10.347, 6.954], [4.39, 2.07, 6.954], [4.39, 6.209, 6.954], [4.39, 10.347, 6.954], [0.0, 2.069, 8.469], [0.0, 6.207, 8.469], [0.0, 10.346, 8.469], [2.926, 2.069, 8.469], [2.926, 6.207, 8.469], [2.926, 10.346, 8.469], [0.0, 0.0, 8.469], [0.0, 4.138, 8.469], [0.0, 8.277, 8.469], [2.926, 0.0, 8.469], [2.926, 4.138, 8.469], [2.926, 8.277, 8.469], [1.455, -0.002, 9.919], [1.472, 4.136, 9.918], [1.464, 8.274, 9.951], [4.398, -0.002, 9.919], [4.382, 4.135, 9.918], [4.39, 8.275, 9.951], [1.462, 2.067, 9.929], [1.459, 6.216, 9.933], [1.466, 10.335, 9.932], [4.388, 2.066, 9.93], [4.392, 6.217, 9.931], [4.384, 10.335, 9.933], [-0.001, 2.068, 11.416], [-0.0, 6.202, 11.404], [-0.001, 10.345, 11.418], [2.926, 2.062, 11.416], [2.925, 6.199, 11.416], [2.926, 10.341, 11.406], [-0.003, 0.005, 11.473], [0.0, 4.131, 11.352], [0.001, 8.28, 11.466], [2.926, 0.002, 11.354], [2.925, 4.126, 11.468], [2.926, 8.265, 11.469], [1.459, 0.005, 12.906], [1.467, 4.125, 12.904], [1.462, 8.27, 13.011], [4.392, 0.004, 12.907], [4.385, 4.125, 12.904], [4.389, 8.272, 13.01], [1.462, 2.068, 12.725], [1.465, 6.152, 12.713], [1.46, 10.392, 12.712], [4.389, 2.069, 12.726], [4.386, 6.153, 12.71], [4.39, 10.389, 12.714], [2.917, 2.766, 15.189], [2.922, 5.805, 15.207], [2.917, 8.933, 14.768], [2.92, 12.118, 14.666], [-0.008, 4.415, 14.662], [-0.007, 7.605, 14.76], [-0.006, 10.726, 15.212], [-0.006, 13.76, 15.178], [-0.013, 1.671, 18.149], [-0.01, 4.73, 18.153], [-0.013, 7.806, 18.092], [-0.015, 10.918, 18.145], [2.913, 2.374, 18.143], [2.915, 5.544, 18.14], [2.912, 8.654, 18.1], [2.911, 11.733, 18.142], [2.915, 3.168, 21.099], [2.915, 6.271, 21.099], [2.915, 9.375, 21.099], [2.915, 12.479, 21.099], [-0.011, 3.944, 21.099], [-0.011, 7.047, 21.099], [-0.011, 10.151, 21.099], [-0.011, 13.255, 21.099], [-0.011, 1.616, 24.033], [-0.011, 4.72, 24.033], [-0.011, 7.823, 24.033], [-0.011, 10.927, 24.033], [2.915, 2.392, 24.033], [2.915, 5.496, 24.033], [2.915, 8.599, 24.033], [2.915, 11.703, 24.033]]}, "structure_relaxed_by_DFT": {"cell_angstrom": [[5.852, 0.0, 0.0], [0.0, 12.415, 0.0], [0.0, 0.0, 29.533]], "elements": ["C", "C", "C", "C", "C", "C", "V", "V", "V", "V", "V", "V", "C", "C", "C", "C", "C", "C", "V", "V", "V", "V", "V", "V", "C", "C", "C", "C", "C", "C", "V", "V", "V", "V", "V", "V", "C", "C", "C", "C", "C", "C", "V", "V", "V", "V", "V", "V", "C", "C", "C", "C", "C", "C", "V", "V", "V", "V", "V", "V", "C", "C", "C", "C", "C", "C", "V", "V", "V", "V", "V", "V", "Sn", "Sn", "Sn", "Sn", "Sn", "Sn", "Sn", "Sn", "Sn", "Sn", "Sn", "Sn", "Sn", "Sn", "Sn", "Sn", "Sn", "Sn", "Sn", "Sn", "Sn", "Sn", "Sn", "Sn", "Sn", "Sn", "Sn", "Sn", "Sn", "Sn", "Sn", "Sn"], "positions_angstrom": [[0.002, 2.072, 5.5], [0.002, 6.21, 5.5], [0.002, 10.349, 5.5], [2.928, 2.072, 5.5], [2.928, 6.21, 5.5], [2.928, 10.349, 5.5], [0.001, 0.001, 5.727], [0.001, 4.139, 5.727], [0.001, 8.277, 5.727], [2.927, 0.001, 5.727], [2.927, 4.139, 5.727], [2.927, 8.277, 5.727], [1.464, 0.001, 6.979], [1.464, 4.14, 6.979], [1.464, 8.278, 6.979], [4.39, 0.001, 6.979], [4.39, 4.14, 6.979], [4.39, 8.278, 6.979], [1.464, 2.07, 6.954], [1.464, 6.209, 6.954], [1.464, 10.347, 6.954], [4.39, 2.07, 6.954], [4.39, 6.209, 6.954], [4.39, 10.347, 6.954], [0.0, 2.069, 8.469], [0.0, 6.207, 8.469], [0.0, 10.346, 8.469], [2.926, 2.069, 8.469], [2.926, 6.207, 8.469], [2.926, 10.346, 8.469], [0.0, 0.0, 8.469], [0.0, 4.138, 8.469], [0.0, 8.277, 8.469], [2.926, 0.0, 8.469], [2.926, 4.138, 8.469], [2.926, 8.277, 8.469], [1.462, -0.001, 9.904], [1.464, 4.138, 9.904], [1.463, 8.276, 9.918], [4.391, -0.001, 9.904], [4.388, 4.138, 9.904], [4.389, 8.276, 9.918], [1.463, 2.068, 9.928], [1.462, 6.209, 9.931], [1.464, 10.343, 9.929], [4.389, 2.068, 9.928], [4.39, 6.209, 9.93], [4.388, 10.342, 9.93], [-0.0, 2.069, 11.41], [-0.0, 6.206, 11.407], [-0.0, 10.346, 11.41], [2.926, 2.065, 11.41], [2.926, 6.205, 11.412], [2.926, 10.344, 11.405], [-0.001, -0.007, 11.453], [0.0, 4.131, 11.348], [-0.0, 8.29, 11.426], [2.927, 0.004, 11.349], [2.926, 4.141, 11.455], [2.925, 8.261, 11.419], [1.465, 0.003, 12.864], [1.461, 4.13, 12.862], [1.461, 8.275, 12.92], [4.386, 0.004, 12.864], [4.39, 4.13, 12.861], [4.39, 8.274, 12.92], [1.462, 2.065, 12.715], [1.46, 6.194, 12.71], [1.466, 10.356, 12.706], [4.389, 2.066, 12.715], [4.392, 6.194, 12.709], [4.386, 10.355, 12.707], [2.925, 2.786, 15.112], [2.925, 5.804, 15.146], [2.923, 8.982, 14.766], [2.925, 12.129, 14.641], [-0.001, 4.381, 14.632], [-0.003, 7.532, 14.786], [-0.001, 10.701, 15.147], [-0.001, 13.723, 15.106], [-0.007, 1.733, 18.015], [-0.007, 4.814, 17.978], [-0.008, 7.863, 17.953], [-0.007, 10.986, 18.032], [2.919, 2.338, 18.011], [2.92, 5.501, 18.029], [2.918, 8.62, 17.96], [2.919, 11.671, 17.977], [2.916, 3.187, 20.958], [2.916, 6.29, 20.958], [2.916, 9.394, 20.958], [2.916, 12.498, 20.958], [-0.01, 3.963, 20.958], [-0.01, 7.066, 20.958], [-0.01, 10.17, 20.958], [-0.01, 13.274, 20.958], [-0.01, 1.635, 23.892], [-0.01, 4.738, 23.892], [-0.01, 7.842, 23.892], [-0.01, 10.946, 23.892], [2.916, 2.411, 23.892], [2.916, 5.514, 23.892], [2.916, 8.618, 23.892], [2.916, 11.722, 23.892]]}, "work_of_adhesion_is_capped": "The calculated work to part is larger than the metal's own work of cohesion, so the work of adhesion is the latter. The work to part is the interface's, and a margin of under about 0.1 J/m² doesn't settle which would break first.", "notes_on_the_results": {"warnings": ["The film lies on a reconstruction that, when bare, is 0.29 J/m² above the other. The work to part assumes that the face has time to rebuild as it's bared, and would be 2.38 J/m² if it hadn't. A film that is laid cold may stay on the lower reconstruction, where it takes 1.49 J/m² to part.", "The face's reconstructions come from short searches, so the film or the bare face may prefer yet another."], "why_null": "work_to_part_by_PET_MAD_J_per_m2 and given_back_as_sides_relax_J_per_m2 weren't calculated for the slabs that give the work to part."}, "run_times": ["search of a film's placings with PET-MAD (104 atoms): 77 s on 16 vCPUs (AMD EPYC).", "r²SCAN+rVV10 relaxation of a slab, 5 runs (32 to 104 atoms): 28 to 149 s each on 16 vCPUs (AMD EPYC).", "r²SCAN+rVV10 single point of a bare slab, 2 runs (72 atoms): 20 to 41 s each on 16 vCPUs (AMD EPYC, Intel Xeon).", "r²SCAN+rVV10 single point of a bare film in the DFT code, 2 runs (32 atoms): 11 to 17 s each on 16 vCPUs (AMD EPYC, Intel Xeon).", "r²SCAN+rVV10 single point of a joined cell, 2 runs (104 atoms): 46 to 64 s each on 16 vCPUs (AMD EPYC, Intel Xeon).", "search of a film's placings with PET-MAD (104 atoms): 88 s on 16 vCPUs (AMD EPYC).", "r²SCAN+rVV10 relaxation of a joined cell (104 atoms): 145 s on 16 vCPUs (Intel Xeon).", "r²SCAN+rVV10 relaxation of a bare slab, 2 runs (72 atoms): 99 to 542 s each on 16 vCPUs (Intel Xeon).", "r²SCAN+rVV10 relaxation of a bare film in the DFT code, 2 runs (32 atoms): 145 to 359 s each on 16 vCPUs (Intel Xeon)."]}